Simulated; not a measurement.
{"formula": "SrV3O7", "space_group": "Pnma", "property": "thermal expansion", "method": {"name": "the quasi-harmonic approximation to first order (Grüneisen's relation), by finite displacements in r²SCAN+U", "program": "The DFT code for the forces and stresses, with our own scripts for the phonons and their sums", "known_error": "In our test of r²SCAN on 31 insulators without moments, mostly simple and all bonded in three dimensions, the mean coefficient near 300 K was typically 9% from the measured one, and nine in ten were within 20%, while the seven whose axes were compared, all uniaxial, were typically 1 × 10⁻⁶/K off along an axis and 4 at worst, which a crystal that expands more may exceed."}, "notes": ["The phonons are frozen waves at 2 special wavevectors, in supercells of up to 88 atoms, with the crystal pulled and pushed by up to 0.8%.", "The modes and the stiffness are kept as at 0 K, so above 300 K a real crystal's coefficient usually rises further than these do.", "The full quasi-harmonic approximation, which lets the crystal soften as it swells and here, as a simplification, takes each frequency as a straight line in the strain, tends to overshoot in insulators.", "The listed modes are at the volume of 0 K, and their Grüneisen parameters are for pressure from all sides. A single mode's is less sure than a group's, above all at a low frequency.", "Left out are defects, melting and other changes of phase, and any anharmonicity beyond the modes' shift with strain.", "The spins are held in their order of 0 K at every temperature, so the change of volume as that order is lost, as in Invar, is left out too, as is their heat capacity.", "Heat's excitation of an ion's low-lying d or f levels isn't calculated, so where such levels are unequally filled the axes can be far off.", "A mean coefficient is over the directions, and at one temperature unless a range is named. The bulk moduli are Reuss's bound. Those at 0 and 300 K are the static lattice's at those temperatures' volumes, so they have only the softening that comes from swelling. The modes are grouped by frequency, and their Grüneisen parameters are weighted by heat capacity. Those, the thermal pressures and any compliances are at the volume of 0 K with zero-point motion, and the mean coefficient is the thermal pressure over three times the modulus there.", "Wavevectors q are in the reciprocal axes of the conventional cell.", "The remaining notes are on the crystal's structure and ground state.", "r²SCAN+U can choose the wrong magnetic order, or give one to a crystal that really has none.", "A U can give moments to a compound with one d electron that really has none, as it does the metal SrVO₃, and VO₂, whose ions really pair."], "caution": "Some of these results are doubtful; see the notes after them.", "structure": {"cell": {"a": 10.928, "b": 10.469, "c": 5.28}, "sites": [["Sr", "4c", 0.0726, 0.25, 0.2201], ["V", "4c", 0.2929, 0.25, 0.7257], ["V", "8d", 0.1897, 0.5178, 0.7308], ["O", "4c", 0.4414, 0.25, 0.7173], ["O", "8d", 0.0457, 0.5518, 0.7413], ["O", "8d", 0.2272, 0.1201, 0.4919], ["O", "8d", 0.2314, 0.1203, 0.9649]], "relaxed_in": "r²SCAN+U (U = 1 eV on V)", "starting_structure": "a calculated one from the Materials Project"}, "values": {"mean_linear_expansion_at_300_K_1e-6_per_K": 8.5, "expansion_by_axis_at_300_K_1e-6_per_K": {"a": 22, "b": 1.9, "c": 1.9}, "thermal_pressure_by_axis_at_300_K_MPa_per_K": {"a": 0.63, "b": 1.4, "c": 0.49}, "compliances_at_0_K_per_TPa": {"S11": 59.6, "S22": 7.1, "S33": 6.59, "S12": -11.6, "S13": 0.44, "S23": -1.14}, "mean_linear_expansion_by_temperature_1e-6_per_K": {"100 K": null, "200 K": 6.7, "300 K": 8.5, "400 K": 9.4, "500 K": 9.8, "700 K": 10.2, "1000 K": null, "1300 K": null}, "mean_linear_expansion_from_300_to_1000_K_1e-6_per_K": null, "fully_quasi_harmonic_expansion_at_300_K_1e-6_per_K": 8.0, "mean_gruneisen_parameter_at_300_K": 0.24, "mean_frequency_by_third_of_the_modes_cm-1": {"lowest": 143, "middle": 340, "highest": 690}, "gruneisen_parameter_by_third_of_the_modes": {"lowest": 0.1, "middle": 0.4, "highest": 0.2}, "part_of_mean_expansion_by_third_of_the_modes_1e-6_per_K": {"lowest": 1.9, "middle": 5.2, "highest": 1.5}, "thermal_pressure_at_300_K_MPa_per_K": 0.53, "zero_point_swelling_percent_of_volume": 0.86, "volume_at_300_K_Å3_per_atom": 13.9, "density_at_300_K_g_per_cm3": 3.83, "static_bulk_modulus_GPa": 17, "bulk_modulus_at_0_K_GPa": 21, "bulk_modulus_at_300_K_GPa": 23, "heat_capacity_at_constant_pressure_at_300_K_J_per_K_mol_atoms": 18.4, "specific_heat_at_300_K_J_per_g_K": 0.575, "calculated_wavevectors": [{"at": "q = (1/2, 1/2, 0)", "percent_of_zone": 50.0, "modes_as_cm-1_and_gruneisen_parameter": [[45, -1.2], [45, -1.2], [45, -1.2], [45, -1.2], [60, -1.7], [60, -1.7], [60, -1.7], [60, -1.7], [102, 1.1], [102, 1.1], [102, 1.1], [102, 1.1], [113, -0.5], [113, -0.5], [113, -0.5], [113, -0.5], [130, 0.5], [130, 0.5], [130, 0.5], [130, 0.5], [148, -0.7], [148, -0.7], [148, -0.7], [148, -0.7], [157, 0.8], [157, 0.8], [157, 0.8], [157, 0.8], [167, 0.8], [167, 0.8], [167, 0.8], [167, 0.8], [188, 0.63], [188, 0.63], [188, 0.63], [188, 0.63], [204, -0.02], [204, -0.02], [204, -0.02], [204, -0.02], [224, 0.69], [224, 0.69], [224, 0.69], [224, 0.69], [226, 0.68], [226, 0.68], [226, 0.68], [226, 0.68], [275, 1.39], [275, 1.39], [275, 1.39], [275, 1.39], [276, 0.85], [276, 0.85], [276, 0.85], [276, 0.85], [289, -0.07], [289, -0.07], [289, -0.07], [289, -0.07], [321, 0.09], [321, 0.09], [321, 0.09], [321, 0.09], [336, 0.48], [336, 0.48], [336, 0.48], [336, 0.48], [346, 0.23], [346, 0.23], [346, 0.23], [346, 0.23], [371, 0.31], [371, 0.31], [371, 0.31], [371, 0.31], [410, 0.02], [410, 0.02], [410, 0.02], [410, 0.02], [411, -0.02], [411, -0.02], [411, -0.02], [411, -0.02], [455, 0.23], [455, 0.23], [455, 0.23], [455, 0.23], [476, 0.34], [476, 0.34], [476, 0.34], [476, 0.34], [485, -0.09], [485, -0.09], [485, -0.09], [485, -0.09], [534, 0.36], [534, 0.36], [534, 0.36], [534, 0.36], [562, 0.29], [562, 0.29], [562, 0.29], [562, 0.29], [566, 0.19], [566, 0.19], [566, 0.19], [566, 0.19], [628, 0.1], [628, 0.1], [628, 0.1], [628, 0.1], [666, 0.29], [666, 0.29], [666, 0.29], [666, 0.29], [693, 0.35], [693, 0.35], [693, 0.35], [693, 0.35], [955, -0.21], [955, -0.21], [955, -0.21], [955, -0.21], [1002, 0.04], [1002, 0.04], [1002, 0.04], [1002, 0.04], [1028, -0.09], [1028, -0.09], [1028, -0.09], [1028, -0.09]]}, {"at": "q = (1/2, 1/2, 1/2)", "percent_of_zone": 50.0, "modes_as_cm-1_and_gruneisen_parameter": [[65, -0.7], [65, -0.7], [65, -0.7], [65, -0.7], [88, -0.9], [88, -0.9], [88, -0.9], [88, -0.9], [105, 0.1], [105, 0.1], [105, 0.1], [105, 0.1], [113, 0.8], [113, 0.8], [113, 0.8], [113, 0.8], [128, 0.7], [128, 0.7], [128, 0.7], [128, 0.7], [150, 0.2], [150, 0.2], [150, 0.2], [150, 0.2], [161, 0.9], [161, 0.9], [161, 0.9], [161, 0.9], [171, 0.22], [171, 0.22], [171, 0.22], [171, 0.22], [191, 0.87], [191, 0.87], [191, 0.87], [191, 0.87], [202, -0.18], [202, -0.18], [202, -0.18], [202, -0.18], [225, 0.49], [225, 0.49], [225, 0.49], [225, 0.49], [257, 0.91], [257, 0.91], [257, 0.91], [257, 0.91], [260, 0.87], [260, 0.87], [260, 0.87], [260, 0.87], [289, 1.24], [289, 1.24], [289, 1.24], [289, 1.24], [302, 0.43], [302, 0.43], [302, 0.43], [302, 0.43], [314, 0.19], [314, 0.19], [314, 0.19], [314, 0.19], [317, 0.28], [317, 0.28], [317, 0.28], [317, 0.28], [360, 0.28], [360, 0.28], [360, 0.28], [360, 0.28], [387, -0.04], [387, -0.04], [387, -0.04], [387, -0.04], [410, 0.05], [410, 0.05], [410, 0.05], [410, 0.05], [433, -0.1], [433, -0.1], [433, -0.1], [433, -0.1], [437, -0.05], [437, -0.05], [437, -0.05], [437, -0.05], [495, 0.25], [495, 0.25], [495, 0.25], [495, 0.25], [508, 0.21], [508, 0.21], [508, 0.21], [508, 0.21], [528, 0.36], [528, 0.36], [528, 0.36], [528, 0.36], [552, 0.29], [552, 0.29], [552, 0.29], [552, 0.29], [589, 0.29], [589, 0.29], [589, 0.29], [589, 0.29], [628, 0.21], [628, 0.21], [628, 0.21], [628, 0.21], [657, 0.21], [657, 0.21], [657, 0.21], [657, 0.21], [676, 0.29], [676, 0.29], [676, 0.29], [676, 0.29], [961, -0.31], [961, -0.31], [961, -0.31], [961, -0.31], [992, 0.01], [992, 0.01], [992, 0.01], [992, 0.01], [1000, -0.01], [1000, -0.01], [1000, -0.01], [1000, -0.01]]}]}, "measured": ["Measured on SrV3O7 (Pmmn): volume 13.46 Å³/atom (275 K, diffraction).", "Measured on SrV3O7 (Pmmn): volume 13.38 Å³/atom (150 K, diffraction).", "Measured on SrV3O7 (Pmmn): volume 13.47 Å³/atom (298 K, diffraction)."], "ground_state": {"method": "r²SCAN+U", "program": "dft", "energy_above_hull_meV_per_atom": 10, "magnetic_order": "antiferromagnetic"}, "notes_on_the_results": {"notes": ["As a check, a set that samples the zone more coarsely (one special wavevector, in a supercell of 88 atoms) gives a mean coefficient of 9.8 × 10⁻⁶/K and a mean Grüneisen parameter of 0.27, both at 300 K. Along an axis the two sets' coefficients differ by up to 3.6 × 10⁻⁶/K. Both sets were chosen by the learned potential PET-OMat, which gives 6.6 × 10⁻⁶/K for the mean coefficient at 300 K, on a structure that the potential relaxed and DFT didn't.", "By 1000 K its length along an axis has changed by over 1.7%, beyond which this first-order theory isn't trusted. At face value, and if the crystal stays solid, its mean coefficients in 10⁻⁶/K are 10.5 at 1000 K, 10.6 at 1300 K and an average of 10.0 from 300 to 1000 K, none of which is counted as a result.", "At 100 K these wavevectors give a mean coefficient of 2.3 × 10⁻⁶/K, which may be far off and isn't counted as a result, since they stand poorly for the lowest modes.", "In the coarser set of wavevectors, the Grüneisen parameters of the groups of modes differ by up to 0.08, and their mean frequencies by up to 2%.", "Modes with a negative Grüneisen parameter, which stiffen as the crystal swells, take 4.5 × 10⁻⁶/K from the mean coefficient, which is 35% of what the rest adds. In the coarser set that share is 33%. They lie at 113 cm⁻¹ on average, with 40% of their kinetic energy on O.", "In DFT the crystal has no imaginary mode at the wavevectors that were calculated for these numbers, near the volume that zero-point motion gives it. It is stable throughout the zone in the learned potential PET-OMat, on a structure that the potential relaxed and DFT didn't.", "A separate calculation of its harmonic spectrum, by frozen waves, found no imaginary mode at its own wavevectors."]}, "run_times": {"this_property": ["The learned potential PET-OMat, relaxation, and quasi-harmonic phonons in supercells (44-atom unit cell): 6.7 min on 16 vCPUs (AMD EPYC).", "r²SCAN+U single point, 358 runs (spin-polarised): from 18 s (44 atoms, 40 k-points) to 12 min (88 atoms, 3×3×3 k-mesh) on 16 vCPUs, summing to 25 h.", "Together these used 397 vCPU-hours."]}}